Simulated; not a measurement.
{"series": "Core levels after adsorption of InCl3 on the metals, nitrides and oxides that meet in selective deposition", "what_changes": "the surface", "about": "These values are gathered from the members' own records, and the series may have further members that aren't given here. A pair of members is compared in the methods that have both. The methods disagree on it if two put it in opposite orders, each by more than any stated margin, and it's otherwise too close to tell if one is within that margin. Signs are counted likewise. A percentage is null where the mean size is within the margin. Agreement between methods doesn't show that they're right.", "quantities": [{"quantity": "In 3d5/2 binding energy from the Fermi level, in eV", "methods_and_checks": ["Plane-wave PAW DFT in VASP 6.6.1, as the difference of total energies with and without a core hole, corrected on a surface for the hole's periodic images. Each functional takes the same structure, which r²SCAN+rVV10 in our DFT code relaxed, mostly from a learned potential's proposal. Each element's binding energies are tied to one measured line, so the functionals' agreement on their size shows little, and it's their changes between members that test them. The runs have a frozen core, and on our test molecules r²SCAN's 2p shifts of Al, Si, P and S were on average 6 to 7% larger than all-electron PySCF's, by up to 0.6 eV, and some metals' were off by as large a share or more. A small shift whose initial- and final-state parts nearly cancel can be off by a larger one. A member with unlike atoms of an element gives the sort that its note names. Unless the quantity names an element, that atom can be of another element from one member to the next, as the one that binds comes first. Outside metals each face has its own zero, its vacuum level, so a change of binding energy between faces includes that of their potentials, and spectra wouldn't show it as it stands. Members can differ in their site and coverage, and their own records have the known errors."], "members": [{"member": "bare Cu(111)", "note": "3d5/2 of In in InCl3, bonded to 3 Cl, and to 3 Cu of the surface; its sort is unchecked against measurements", "r²SCAN": 444.35, "RPBE": 444.26, "PBEsol": 444.22}, {"member": "Ru(0001), with a quarter layer of O in hcp hollows (2×2)", "note": "3d5/2 of In in InCl3, bonded to 3 Cl, and to 3 Ru of the surface; its own record has a doubt; its sort is unchecked against measurements", "r²SCAN": 444.24, "RPBE": 444.17, "PBEsol": 444.14}, {"member": "bare TiN(100)", "note": "3d5/2 of In in InCl3, bonded to 3 Cl; its own record has a doubt; its sort is unchecked against measurements", "r²SCAN": 445.22, "RPBE": 445.08, "PBEsol": 445.03}], "agreement": {"margin": 0.1, "all methods": {"on_each_member's_sign": {"agree": 3, "disagree": 0}, "on_each_pair's_order": {"agree": 2, "disagree": 0, "too_close_to_tell": 1}}, "RPBE against r²SCAN": {"on_each_member's_sign": {"agree": 3, "disagree": 0}, "on_each_pair's_order": {"agree": 2, "disagree": 0, "too_close_to_tell": 1}, "mean_difference": -0.1, "mean_absolute_difference_as_percent_of_the_mean_size": 0.0, "mean_absolute_difference_in_changes_between_members_as_percent_of_their_mean_size": 7.1}, "PBEsol against r²SCAN": {"on_each_member's_sign": {"agree": 3, "disagree": 0}, "on_each_pair's_order": {"agree": 2, "disagree": 0, "too_close_to_tell": 1}, "mean_difference": -0.14, "mean_absolute_difference_as_percent_of_the_mean_size": 0.0, "mean_absolute_difference_in_changes_between_members_as_percent_of_their_mean_size": 9.2}}}, {"quantity": "shift from free InCl3's In bonded to 3 Cl, in eV", "methods_and_checks": ["Plane-wave PAW DFT in VASP 6.6.1, as the difference of total energies with and without a core hole, corrected on a surface for the hole's periodic images. Each functional takes the same structure, which r²SCAN+rVV10 in our DFT code relaxed, mostly from a learned potential's proposal. Each element's binding energies are tied to one measured line, so the functionals' agreement on their size shows little, and it's their changes between members that test them. The runs have a frozen core, and on our test molecules r²SCAN's 2p shifts of Al, Si, P and S were on average 6 to 7% larger than all-electron PySCF's, by up to 0.6 eV, and some metals' were off by as large a share or more. A small shift whose initial- and final-state parts nearly cancel can be off by a larger one. A member with unlike atoms of an element gives the sort that its note names. Unless the quantity names an element, that atom can be of another element from one member to the next, as the one that binds comes first. Outside metals each face has its own zero, its vacuum level, so a change of binding energy between faces includes that of their potentials, and spectra wouldn't show it as it stands. Members can differ in their site and coverage, and their own records have the known errors."], "members": [{"member": "bare Cu(111)", "note": "3d5/2 of In in InCl3, bonded to 3 Cl, and to 3 Cu of the surface; counted from free InCl3's In bonded to 3 Cl; its sort is unchecked against measurements", "r²SCAN": -4.09, "RPBE": -4.18, "PBEsol": -4.01}, {"member": "Ru(0001), with a quarter layer of O in hcp hollows (2×2)", "note": "3d5/2 of In in InCl3, bonded to 3 Cl, and to 3 Ru of the surface; counted from free InCl3's In bonded to 3 Cl; its own record has a doubt; its sort is unchecked against measurements", "r²SCAN": -3.85, "RPBE": -3.86, "PBEsol": -3.71}, {"member": "bare TiN(100)", "note": "3d5/2 of In in InCl3, bonded to 3 Cl; counted from free InCl3's In bonded to 3 Cl; its own record has a doubt; its sort is unchecked against measurements", "r²SCAN": -5.36, "RPBE": -5.34, "PBEsol": -5.22}, {"member": "Si(100)-(2×1), with one H on each dimer atom", "note": "3d5/2 of In in InCl3, bonded to H and 3 Cl; counted from free InCl3's In bonded to 3 Cl; its own record has a doubt; its sort is unchecked against measurements. Its energy was slow to settle, probably as electrons drifted into a level that the hole pulls down, so every functional's value may include some or all of that transfer.", "r²SCAN": -2.76, "HSE06": -2.72, "PBEsol": -2.82}, {"member": "β-Si₃N₄(0001) with 6.0 NH₂ and 6.0 NH per nm²", "note": "3d5/2 of In in InCl3, bonded to 3 Cl, and to N of the surface; counted from free InCl3's In bonded to 3 Cl; its sort is unchecked against measurements", "r²SCAN": -3.57, "HSE06": -3.58, "PBEsol": -3.57}, {"member": "hydroxylated α-Al₂O₃(0001), with 15.3 bridging OH per nm²", "note": "3d5/2 of In in InCl3, bonded to 3 Cl, and to 2 O of the surface; counted from free InCl3's In bonded to 3 Cl; its own record has a doubt; its sort is unchecked against measurements", "r²SCAN": -3.93, "HSE06": -3.96, "PBEsol": -3.96}, {"member": "hydroxylated monoclinic HfO₂(-111), with 2.3 terminal OH and 2.3 bridging OH per nm²", "note": "3d5/2 of In in InCl3, bonded to 3 Cl, and to 2 O of the surface; counted from free InCl3's In bonded to 3 Cl; its sort is unchecked against measurements", "r²SCAN": -2.94, "HSE06": -2.94, "PBEsol": -2.99}, {"member": "amorphous SiO₂ with 4.1 OH per nm²", "note": "3d5/2 of In in InCl3, bonded to 3 Cl, and to O of the surface; counted from free InCl3's In bonded to 3 Cl; its sort is unchecked against measurements", "r²SCAN": -1.54, "HSE06": -1.55, "PBEsol": -1.58}, {"member": "α-cristobalite SiO₂(101) with 4.9 single silanols per nm²", "note": "3d5/2 of In in InCl3, bonded to 3 Cl, and to O of the surface; counted from free InCl3's In bonded to 3 Cl; its sort is unchecked against measurements", "r²SCAN": -1.45, "HSE06": -1.45, "PBEsol": -1.46}, {"member": "α-cristobalite SiO₂(101) with 2.4 OSiMe₃ and 2.4 OH per nm²", "note": "3d5/2 of In in InCl3, bonded to 3 Cl, and to O of the surface; counted from free InCl3's In bonded to 3 Cl; its sort is unchecked against measurements", "r²SCAN": -2.19, "HSE06": -2.21, "PBEsol": -2.25}], "agreement": {"margin": 0.1, "all methods": {"on_each_member's_sign": {"agree": 10, "disagree": 0}, "on_each_pair's_order": {"agree": 42, "disagree": 0, "too_close_to_tell": 3}}, "PBEsol against r²SCAN": {"on_each_member's_sign": {"agree": 10, "disagree": 0}, "on_each_pair's_order": {"agree": 42, "disagree": 0, "too_close_to_tell": 3}, "mean_difference": 0.011, "mean_absolute_difference_as_percent_of_the_mean_size": 1.9, "mean_absolute_difference_in_changes_between_members_as_percent_of_their_mean_size": 6.1}, "HSE06 against r²SCAN": {"on_each_member's_sign": {"agree": 7, "disagree": 0}, "on_each_pair's_order": {"agree": 20, "disagree": 0, "too_close_to_tell": 1}, "mean_difference": -0.00429, "mean_absolute_difference_as_percent_of_the_mean_size": 0.6, "mean_absolute_difference_in_changes_between_members_as_percent_of_their_mean_size": 2.1}, "RPBE against r²SCAN": {"on_each_member's_sign": {"agree": 3, "disagree": 0}, "on_each_pair's_order": {"agree": 3, "disagree": 0}, "mean_difference": -0.0267, "mean_absolute_difference_as_percent_of_the_mean_size": 0.9, "mean_absolute_difference_in_changes_between_members_as_percent_of_their_mean_size": 7.3}}}, {"quantity": "Cl 2p3/2 binding energy from the Fermi level, in eV", "methods_and_checks": ["Plane-wave PAW DFT in VASP 6.6.1, as the difference of total energies with and without a core hole, corrected on a surface for the hole's periodic images. Each functional takes the same structure, which r²SCAN+rVV10 in our DFT code relaxed, mostly from a learned potential's proposal. Each element's binding energies are tied to one measured line, so the functionals' agreement on their size shows little, and it's their changes between members that test them. The runs have a frozen core, and on our test molecules r²SCAN's 2p shifts of Al, Si, P and S were on average 6 to 7% larger than all-electron PySCF's, by up to 0.6 eV, and some metals' were off by as large a share or more. A small shift whose initial- and final-state parts nearly cancel can be off by a larger one. A member with unlike atoms of an element gives the sort that its note names. Unless the quantity names an element, that atom can be of another element from one member to the next, as the one that binds comes first. Outside metals each face has its own zero, its vacuum level, so a change of binding energy between faces includes that of their potentials, and spectra wouldn't show it as it stands. Members can differ in their site and coverage, and their own records have the known errors."], "members": [{"member": "bare Cu(111)", "note": "2p3/2 of Cl in InCl3, bonded to In, and to Cu of the surface; its sort is unchecked against measurements", "r²SCAN": 197.84, "RPBE": 197.87, "PBEsol": 197.85}, {"member": "Ru(0001), with a quarter layer of O in hcp hollows (2×2)", "note": "2p3/2 of Cl in InCl3, bonded to In, and to Ru of the surface; its own record has a doubt; its sort is unchecked against measurements", "r²SCAN": 197.5, "RPBE": 197.59, "PBEsol": 197.62}, {"member": "bare TiN(100)", "note": "2p3/2 of Cl in InCl3, bonded to In, and to Ti of the surface; its own record has a doubt; its sort is unchecked against measurements", "r²SCAN": 198.49, "RPBE": 198.45, "PBEsol": 198.43}], "agreement": {"margin": 0.1, "all methods": {"on_each_member's_sign": {"agree": 3, "disagree": 0}, "on_each_pair's_order": {"agree": 3, "disagree": 0}}, "RPBE against r²SCAN": {"on_each_member's_sign": {"agree": 3, "disagree": 0}, "on_each_pair's_order": {"agree": 3, "disagree": 0}, "mean_difference": 0.0267, "mean_absolute_difference_as_percent_of_the_mean_size": 0.0, "mean_absolute_difference_in_changes_between_members_as_percent_of_their_mean_size": 13.1}, "PBEsol against r²SCAN": {"on_each_member's_sign": {"agree": 3, "disagree": 0}, "on_each_pair's_order": {"agree": 3, "disagree": 0}, "mean_difference": 0.0233, "mean_absolute_difference_as_percent_of_the_mean_size": 0.0, "mean_absolute_difference_in_changes_between_members_as_percent_of_their_mean_size": 18.2}}}, {"quantity": "shift from free InCl3's Cl bonded to In, in eV", "methods_and_checks": ["Plane-wave PAW DFT in VASP 6.6.1, as the difference of total energies with and without a core hole, corrected on a surface for the hole's periodic images. Each functional takes the same structure, which r²SCAN+rVV10 in our DFT code relaxed, mostly from a learned potential's proposal. Each element's binding energies are tied to one measured line, so the functionals' agreement on their size shows little, and it's their changes between members that test them. The runs have a frozen core, and on our test molecules r²SCAN's 2p shifts of Al, Si, P and S were on average 6 to 7% larger than all-electron PySCF's, by up to 0.6 eV, and some metals' were off by as large a share or more. A small shift whose initial- and final-state parts nearly cancel can be off by a larger one. A member with unlike atoms of an element gives the sort that its note names. Unless the quantity names an element, that atom can be of another element from one member to the next, as the one that binds comes first. Outside metals each face has its own zero, its vacuum level, so a change of binding energy between faces includes that of their potentials, and spectra wouldn't show it as it stands. Members can differ in their site and coverage, and their own records have the known errors."], "members": [{"member": "bare Cu(111)", "note": "2p3/2 of Cl in InCl3, bonded to In, and to Cu of the surface; counted from free InCl3's Cl bonded to In; its sort is unchecked against measurements", "r²SCAN": -3.24, "RPBE": -3.36, "PBEsol": -3.19}, {"member": "Ru(0001), with a quarter layer of O in hcp hollows (2×2)", "note": "2p3/2 of Cl in InCl3, bonded to In, and to Ru of the surface; counted from free InCl3's Cl bonded to In; its own record has a doubt; its sort is unchecked against measurements", "r²SCAN": -3.21, "RPBE": -3.22, "PBEsol": -3.03}, {"member": "bare TiN(100)", "note": "2p3/2 of Cl in InCl3, bonded to In, and to Ti of the surface; counted from free InCl3's Cl bonded to In; its own record has a doubt; its sort is unchecked against measurements", "r²SCAN": -4.72, "RPBE": -4.76, "PBEsol": -4.62}, {"member": "Si(100)-(2×1), with one H on each dimer atom", "note": "2p3/2 of Cl in InCl3, bonded to In; counted from free InCl3's Cl bonded to In; its sort is unchecked against measurements", "r²SCAN": -2.37, "HSE06": -2.37, "PBEsol": -2.41}, {"member": "β-Si₃N₄(0001) with 6.0 NH₂ and 6.0 NH per nm²", "note": "2p3/2 of Cl in InCl3, bonded to In; counted from free InCl3's Cl bonded to In; its sort is unchecked against measurements", "r²SCAN": -3.0, "HSE06": -3.02, "PBEsol": -3.03}, {"member": "hydroxylated α-Al₂O₃(0001), with 15.3 bridging OH per nm²", "note": "2p3/2 of Cl in InCl3, bonded to In; counted from free InCl3's Cl bonded to In; its own record has a doubt; its sort is unchecked against measurements", "r²SCAN": -3.47, "HSE06": -3.51, "PBEsol": -3.45}, {"member": "hydroxylated monoclinic HfO₂(-111), with 2.3 terminal OH and 2.3 bridging OH per nm²", "note": "2p3/2 of Cl in InCl3, bonded to In, and to Hf of the surface; counted from free InCl3's Cl bonded to In; its sort is unchecked against measurements", "r²SCAN": -2.17, "HSE06": -2.17, "PBEsol": -2.2}, {"member": "amorphous SiO₂ with 4.1 OH per nm²", "note": "2p3/2 of Cl in InCl3, bonded to In; the mean of 2 at -1.26 and 1 at -0.95 in r²SCAN; counted from free InCl3's Cl bonded to In; its sort is unchecked against measurements", "r²SCAN": -1.16, "HSE06": -1.15, "PBEsol": -1.2}, {"member": "α-cristobalite SiO₂(101) with 4.9 single silanols per nm²", "note": "2p3/2 of Cl in InCl3, bonded to In; counted from free InCl3's Cl bonded to In; its sort is unchecked against measurements", "r²SCAN": -1.03, "HSE06": -1.03, "PBEsol": -1.05}, {"member": "α-cristobalite SiO₂(101) with 2.4 OSiMe₃ and 2.4 OH per nm²", "note": "2p3/2 of Cl in InCl3, bonded to In; counted from free InCl3's Cl bonded to In; its sort is unchecked against measurements", "r²SCAN": -1.92, "HSE06": -1.93, "PBEsol": -1.97}], "agreement": {"margin": 0.1, "all methods": {"on_each_member's_sign": {"agree": 10, "disagree": 0}, "on_each_pair's_order": {"agree": 43, "disagree": 0, "too_close_to_tell": 2}}, "PBEsol against r²SCAN": {"on_each_member's_sign": {"agree": 10, "disagree": 0}, "on_each_pair's_order": {"agree": 43, "disagree": 0, "too_close_to_tell": 2}, "mean_difference": 0.014, "mean_absolute_difference_as_percent_of_the_mean_size": 2.1, "mean_absolute_difference_in_changes_between_members_as_percent_of_their_mean_size": 6.1}, "HSE06 against r²SCAN": {"on_each_member's_sign": {"agree": 7, "disagree": 0}, "on_each_pair's_order": {"agree": 21, "disagree": 0}, "mean_difference": -0.00857, "mean_absolute_difference_as_percent_of_the_mean_size": 0.5, "mean_absolute_difference_in_changes_between_members_as_percent_of_their_mean_size": 1.7}, "RPBE against r²SCAN": {"on_each_member's_sign": {"agree": 3, "disagree": 0}, "on_each_pair's_order": {"agree": 2, "disagree": 0, "too_close_to_tell": 1}, "mean_difference": -0.0567, "mean_absolute_difference_as_percent_of_the_mean_size": 1.5, "mean_absolute_difference_in_changes_between_members_as_percent_of_their_mean_size": 7.3}}}, {"quantity": "shift from the substrate's own line, of a surface atom that the species has changed, in eV", "methods_and_checks": ["Plane-wave PAW DFT in VASP 6.6.1, as the difference of total energies with and without a core hole, corrected on a surface for the hole's periodic images. Each functional takes the same structure, which r²SCAN+rVV10 in our DFT code relaxed, mostly from a learned potential's proposal. Each element's binding energies are tied to one measured line, so the functionals' agreement on their size shows little, and it's their changes between members that test them. The runs have a frozen core, and on our test molecules r²SCAN's 2p shifts of Al, Si, P and S were on average 6 to 7% larger than all-electron PySCF's, by up to 0.6 eV, and some metals' were off by as large a share or more. A small shift whose initial- and final-state parts nearly cancel can be off by a larger one. A member with unlike atoms of an element gives the sort that its note names. Unless the quantity names an element, that atom can be of another element from one member to the next, as the one that binds comes first. Outside metals each face has its own zero, its vacuum level, so a change of binding energy between faces includes that of their potentials, and spectra wouldn't show it as it stands. Members can differ in their site and coverage, and their own records have the known errors."], "members": [{"member": "bare Cu(111)", "note": "2p3/2 of surface Cu bonded to 9 Cu, and to Cl of the species; its sort is unchecked against measurements", "r²SCAN": -0.34, "RPBE": -0.36, "PBEsol": -0.36}, {"member": "Ru(0001), with a quarter layer of O in hcp hollows (2×2)", "note": "3d5/2 of surface Ru bonded to 9 Ru, and to Cl of the species; its own record has a doubt; its sort is unchecked against measurements", "r²SCAN": -0.3, "RPBE": -0.27, "PBEsol": -0.24}, {"member": "bare TiN(100)", "note": "2p3/2 of surface Ti bonded to 5 N, and to Cl of the species; its own record has a doubt; its sort is unchecked against measurements", "r²SCAN": 0.4, "RPBE": 0.33, "PBEsol": 0.32}, {"member": "β-Si₃N₄(0001) with 6.0 NH₂ and 6.0 NH per nm²", "note": "1s of surface N bonded to 2 H and Si, and to In of the species; its sort is unchecked against measurements", "r²SCAN": 2.44, "HSE06": 2.47, "PBEsol": 2.27}, {"member": "hydroxylated α-Al₂O₃(0001), with 15.3 bridging OH per nm²", "note": "1s of surface O bonded to H and 2 Al, and to In of the species; its own record has a doubt; its sort is unchecked against measurements", "r²SCAN": 1.73, "HSE06": 1.74, "PBEsol": 1.58}, {"member": "hydroxylated monoclinic HfO₂(-111), with 2.3 terminal OH and 2.3 bridging OH per nm²", "note": "1s of surface O bonded to H and Hf, and to In of the species; its sort is unchecked against measurements", "r²SCAN": 1.5, "HSE06": 1.49, "PBEsol": 1.34}, {"member": "amorphous SiO₂ with 4.1 OH per nm²", "note": "1s of surface O bonded to H and Si, and to In of the species; its sort is unchecked against measurements", "r²SCAN": 0.85, "HSE06": 0.89, "PBEsol": 0.78}, {"member": "α-cristobalite SiO₂(101) with 4.9 single silanols per nm²", "note": "1s of surface O bonded to H and Si, and to In of the species; its sort is unchecked against measurements", "r²SCAN": 1.47, "HSE06": 1.49, "PBEsol": 1.37}, {"member": "α-cristobalite SiO₂(101) with 2.4 OSiMe₃ and 2.4 OH per nm²", "note": "1s of surface O bonded to H and Si, and to In of the species; its sort is unchecked against measurements", "r²SCAN": 1.76, "HSE06": 1.78, "PBEsol": 1.64}], "agreement": {"margin": 0.1, "all methods": {"on_each_member's_sign": {"agree": 9, "disagree": 0}, "on_each_pair's_order": {"agree": 33, "disagree": 0, "too_close_to_tell": 3}}, "PBEsol against r²SCAN": {"on_each_member's_sign": {"agree": 9, "disagree": 0}, "on_each_pair's_order": {"agree": 33, "disagree": 0, "too_close_to_tell": 3}, "mean_difference": -0.09, "mean_absolute_difference_as_percent_of_the_mean_size": 8.6, "mean_absolute_difference_in_changes_between_members_as_percent_of_their_mean_size": 7.5}, "HSE06 against r²SCAN": {"on_each_member's_sign": {"agree": 6, "disagree": 0}, "on_each_pair's_order": {"agree": 13, "disagree": 0, "too_close_to_tell": 2}, "mean_difference": 0.0183, "mean_absolute_difference_as_percent_of_the_mean_size": 1.3, "mean_absolute_difference_in_changes_between_members_as_percent_of_their_mean_size": 3.4}, "RPBE against r²SCAN": {"on_each_member's_sign": {"agree": 3, "disagree": 0}, "on_each_pair's_order": {"agree": 2, "disagree": 0, "too_close_to_tell": 1}, "mean_difference": -0.02, "mean_absolute_difference_as_percent_of_the_mean_size": 11.5, "mean_absolute_difference_in_changes_between_members_as_percent_of_their_mean_size": 13.5}}}, {"quantity": "In 3d5/2 binding energy from the clean face's vacuum level, in eV", "methods_and_checks": ["Plane-wave PAW DFT in VASP 6.6.1, as the difference of total energies with and without a core hole, corrected on a surface for the hole's periodic images. Each functional takes the same structure, which r²SCAN+rVV10 in our DFT code relaxed, mostly from a learned potential's proposal. Each element's binding energies are tied to one measured line, so the functionals' agreement on their size shows little, and it's their changes between members that test them. The runs have a frozen core, and on our test molecules r²SCAN's 2p shifts of Al, Si, P and S were on average 6 to 7% larger than all-electron PySCF's, by up to 0.6 eV, and some metals' were off by as large a share or more. A small shift whose initial- and final-state parts nearly cancel can be off by a larger one. A member with unlike atoms of an element gives the sort that its note names. Unless the quantity names an element, that atom can be of another element from one member to the next, as the one that binds comes first. Outside metals each face has its own zero, its vacuum level, so a change of binding energy between faces includes that of their potentials, and spectra wouldn't show it as it stands. Members can differ in their site and coverage, and their own records have the known errors."], "members": [{"member": "Si(100)-(2×1), with one H on each dimer atom", "note": "3d5/2 of In in InCl3, bonded to H and 3 Cl; its own record has a doubt; its sort is unchecked against measurements. Its energy was slow to settle, probably as electrons drifted into a level that the hole pulls down, so every functional's value may include some or all of that transfer.", "r²SCAN": 450.54, "HSE06": 450.61, "PBEsol": 450.33}, {"member": "β-Si₃N₄(0001) with 6.0 NH₂ and 6.0 NH per nm²", "note": "3d5/2 of In in InCl3, bonded to 3 Cl, and to N of the surface; its sort is unchecked against measurements", "r²SCAN": 449.72, "HSE06": 449.76, "PBEsol": 449.59}, {"member": "hydroxylated α-Al₂O₃(0001), with 15.3 bridging OH per nm²", "note": "3d5/2 of In in InCl3, bonded to 3 Cl, and to 2 O of the surface; its own record has a doubt; its sort is unchecked against measurements", "r²SCAN": 449.37, "HSE06": 449.37, "PBEsol": 449.2}, {"member": "hydroxylated monoclinic HfO₂(-111), with 2.3 terminal OH and 2.3 bridging OH per nm²", "note": "3d5/2 of In in InCl3, bonded to 3 Cl, and to 2 O of the surface; its sort is unchecked against measurements", "r²SCAN": 450.35, "HSE06": 450.4, "PBEsol": 450.17}, {"member": "amorphous SiO₂ with 4.1 OH per nm²", "note": "3d5/2 of In in InCl3, bonded to 3 Cl, and to O of the surface; its sort is unchecked against measurements", "r²SCAN": 451.75, "HSE06": 451.79, "PBEsol": 451.57}, {"member": "α-cristobalite SiO₂(101) with 4.9 single silanols per nm²", "note": "3d5/2 of In in InCl3, bonded to 3 Cl, and to O of the surface; its sort is unchecked against measurements", "r²SCAN": 451.85, "HSE06": 451.89, "PBEsol": 451.69}, {"member": "α-cristobalite SiO₂(101) with 2.4 OSiMe₃ and 2.4 OH per nm²", "note": "3d5/2 of In in InCl3, bonded to 3 Cl, and to O of the surface; its sort is unchecked against measurements", "r²SCAN": 451.1, "HSE06": 451.12, "PBEsol": 450.91}], "agreement": {"margin": 0.1, "all methods": {"on_each_member's_sign": {"agree": 7, "disagree": 0}, "on_each_pair's_order": {"agree": 20, "disagree": 0, "too_close_to_tell": 1}}, "HSE06 against r²SCAN": {"on_each_member's_sign": {"agree": 7, "disagree": 0}, "on_each_pair's_order": {"agree": 20, "disagree": 0, "too_close_to_tell": 1}, "mean_difference": 0.0371, "mean_absolute_difference_as_percent_of_the_mean_size": 0.0, "mean_absolute_difference_in_changes_between_members_as_percent_of_their_mean_size": 2.2}, "PBEsol against r²SCAN": {"on_each_member's_sign": {"agree": 7, "disagree": 0}, "on_each_pair's_order": {"agree": 20, "disagree": 0, "too_close_to_tell": 1}, "mean_difference": -0.174, "mean_absolute_difference_as_percent_of_the_mean_size": 0.0, "mean_absolute_difference_in_changes_between_members_as_percent_of_their_mean_size": 2.5}}}, {"quantity": "Cl 2p3/2 binding energy from the clean face's vacuum level, in eV", "methods_and_checks": ["Plane-wave PAW DFT in VASP 6.6.1, as the difference of total energies with and without a core hole, corrected on a surface for the hole's periodic images. Each functional takes the same structure, which r²SCAN+rVV10 in our DFT code relaxed, mostly from a learned potential's proposal. Each element's binding energies are tied to one measured line, so the functionals' agreement on their size shows little, and it's their changes between members that test them. The runs have a frozen core, and on our test molecules r²SCAN's 2p shifts of Al, Si, P and S were on average 6 to 7% larger than all-electron PySCF's, by up to 0.6 eV, and some metals' were off by as large a share or more. A small shift whose initial- and final-state parts nearly cancel can be off by a larger one. A member with unlike atoms of an element gives the sort that its note names. Unless the quantity names an element, that atom can be of another element from one member to the next, as the one that binds comes first. Outside metals each face has its own zero, its vacuum level, so a change of binding energy between faces includes that of their potentials, and spectra wouldn't show it as it stands. Members can differ in their site and coverage, and their own records have the known errors."], "members": [{"member": "Si(100)-(2×1), with one H on each dimer atom", "note": "2p3/2 of Cl in InCl3, bonded to In; its sort is unchecked against measurements", "r²SCAN": 203.56, "HSE06": 203.55, "PBEsol": 203.55}, {"member": "β-Si₃N₄(0001) with 6.0 NH₂ and 6.0 NH per nm²", "note": "2p3/2 of Cl in InCl3, bonded to In; its sort is unchecked against measurements", "r²SCAN": 202.92, "HSE06": 202.9, "PBEsol": 202.93}, {"member": "hydroxylated α-Al₂O₃(0001), with 15.3 bridging OH per nm²", "note": "2p3/2 of Cl in InCl3, bonded to In; its own record has a doubt; its sort is unchecked against measurements", "r²SCAN": 202.45, "HSE06": 202.42, "PBEsol": 202.5}, {"member": "hydroxylated monoclinic HfO₂(-111), with 2.3 terminal OH and 2.3 bridging OH per nm²", "note": "2p3/2 of Cl in InCl3, bonded to In, and to Hf of the surface; its sort is unchecked against measurements", "r²SCAN": 203.75, "HSE06": 203.76, "PBEsol": 203.75}, {"member": "amorphous SiO₂ with 4.1 OH per nm²", "note": "2p3/2 of Cl in InCl3, bonded to In; the mean of 2 at 204.67 and 1 at 204.97 in r²SCAN; its sort is unchecked against measurements", "r²SCAN": 204.77, "HSE06": 204.77, "PBEsol": 204.76}, {"member": "α-cristobalite SiO₂(101) with 4.9 single silanols per nm²", "note": "2p3/2 of Cl in InCl3, bonded to In; its sort is unchecked against measurements", "r²SCAN": 204.89, "HSE06": 204.89, "PBEsol": 204.91}, {"member": "α-cristobalite SiO₂(101) with 2.4 OSiMe₃ and 2.4 OH per nm²", "note": "2p3/2 of Cl in InCl3, bonded to In; its sort is unchecked against measurements", "r²SCAN": 204.01, "HSE06": 203.99, "PBEsol": 203.99}], "agreement": {"margin": 0.1, "all methods": {"on_each_member's_sign": {"agree": 7, "disagree": 0}, "on_each_pair's_order": {"agree": 21, "disagree": 0}}, "HSE06 against r²SCAN": {"on_each_member's_sign": {"agree": 7, "disagree": 0}, "on_each_pair's_order": {"agree": 21, "disagree": 0}, "mean_difference": -0.01, "mean_absolute_difference_as_percent_of_the_mean_size": 0.0, "mean_absolute_difference_in_changes_between_members_as_percent_of_their_mean_size": 1.6}, "PBEsol against r²SCAN": {"on_each_member's_sign": {"agree": 7, "disagree": 0}, "on_each_pair's_order": {"agree": 21, "disagree": 0}, "mean_difference": 0.00571, "mean_absolute_difference_as_percent_of_the_mean_size": 0.0, "mean_absolute_difference_in_changes_between_members_as_percent_of_their_mean_size": 2.5}}}]}